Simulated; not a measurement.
{"title": "Cl₂ breaking its Cl–Cl bond, on bare α-Al₂O₃(1-102)", "sort": "an etchant's dissociation", "process": "chemical etching, by neutral molecules or atoms in a vacuum, with no ions, light or solvent", "equation": "the surface + Cl₂(g) → Cl (on 1 Al) + Cl (on 1 O)", "notation": "A star marks an atom that is bound to the rest of the solid, a dot a dangling bond, and (g) one molecule or atom in the gas.", "surface": "bare α-Al₂O₃(1-102).", "molecules": ["Cl₂, chlorine"], "series": [{"series": "A molecule breaks one of its bonds on a bare surface (the surface: bare α-Al₂O₃(1-102))", "what_changes": "the etchant", "here": "Cl₂"}, {"series": "A molecule breaks one of its bonds on a bare surface (the etchant: Cl₂)", "what_changes": "the surface and its site", "here": "bare α-Al₂O₃(1-102)"}], "method": {"slab": "The slab was cut from the bulk crystal, with 3 layers of five planes, of which the lowest is held. Its back is bare and relaxed. For this record DFT relaxed all but the 50 held atoms of the slab's 150 (Al₆₀O₉₀), in a periodic cell of 10.80 by 11.29 Å at 87° (1.22 nm²) that is 25 Å high. The cell's sides and the held atoms' places were set beforehand, with our DFT code, another plane-wave PAW code.", "dft": "Plane-wave PAW DFT in VASP 6.6.1, with a cutoff of 500 eV, the Γ point alone, Gaussian smearing of 0.01 eV and a dipole correction. Each gas is one molecule in a box, at the same cutoff. The PAW datasets are VASP's Al, Cl_h and O_GW_new, whose projectors are applied in real space on slabs. Structures were converged on r²SCAN+rVV10's own forces, to 0.03 eV/Å unless a doubt says otherwise, by our optimiser, in which a learned potential only chooses the next point. Each energy is then a single point from a fresh start, with its total moment held at a whole number. Where a closed shell on a slab had orbitals that polarise easily, or a narrow gap, a start with opposed moments was tried too, and a triplet if that won, if the gap was narrow or, in r²SCAN+rVV10, if one atom had filled and empty levels close together. A molecule with a small gap was tried at other total moments. Other methods began from r²SCAN+rVV10's moments, and on a slab kept an open shell's total. The lowest state is given, and that search can miss a lower one. The values in HSE06-D3(BJ), rev-vdW-DF2 and RPBE are such single points on r²SCAN+rVV10's structures, and not those methods' own minima or saddles. RPBE has no dispersion term, so can put a state that dispersion binds, as it does a large adsorbed molecule, far too high. Short launches in RPBE start each run, seed its spins, and print the charges of r²SCAN+rVV10's orbitals, which they then hold still. Their energies and forces, of which VASP can warn, aren't used. HSE06's exact exchange is on VASP's coarser grid (PRECFOCK = Fast), which by an estimate puts about 1% of such cases off by 0.02 to 0.05 eV, or over 10% of a small value.", "search": "Paths were searched with the potential PET-MAD (PET-MAD-S 1.6, learned from r²SCAN without spin), with D3(BJ) added. From 3 choices of reacting atoms it relaxed 112 poses with the bonds half made, tried to climb from 20 of them to saddles, and drove the bonds from 10 other starts, and found 17 paths, repeats included. 7 of the lowest paths were then tried in DFT. The record gives one that runs downhill from the gas if there is one, and otherwise the lowest, preferring those without side reactions. Each saddle has a negative curvature in DFT, and was followed down on both sides. A lower path, or another reaction altogether, may exist. Any barrier between the gas and the path's start wasn't searched for in DFT. Beside those counts, a second search from 40 new starts, with another learned potential, offered DFT two further paths. The path that is given came from it. The lowest product was sought from poses of the whole gas, and then by 195 relaxations in another learned potential, with the fragments set down at random sites or as in like cases' products. DFT relaxed 2 of the forms that those searches gave. The times that are listed leave out those searches' runs on the potentials.", "zero_point_terms": "They are harmonic, from the vibrations of 12 atoms at and around the reacting bonds, with all the others held. DFT's are from central differences of 0.03 Å, which soften the turning of an X–H, so that a free H₂'s or HF's reads up to about 200i cm⁻¹. "}, "known_errors": ["This sort of step hasn't been checked against measurements. Where 17 saddles from the same search were set against experiments, mostly for small molecules on silicon and metals, r²SCAN+rVV10's energy from the gas was off by 0.38 eV on average (70% of their mean size), and too low in 16. These checks, and any counts of repeated searches, are from calculations in our DFT code, another code. The quickest 26 of 28 steps that were searched afresh in both codes had the same sort of outcome, though in one a search found only a part of the path. Their r²SCAN+rVV10 barriers and other energies differed by a mean 0.018 eV (under 2%), and by at most 0.05 eV but for two reaction energies (0.13 and 0.28 eV), whose searches probably found different products. The other 2 weren't compared.", "In a random 44 steps with a whole barrier, a harder search from another seed moved that by a mean 0.04 eV (3%), and lowered no highest saddle by over 0.05 eV, but in two it found only a barrier 0.3 or 0.5 eV (5 or 48%) higher. Of eight with a partial or stray path, it lowered one by 1.05 eV (75% of those barriers' mean). Of 11 with no barrier, it gave a saddle in one. ", "Energies are electronic ones, extrapolated to no smearing, with no zero-point, thermal or entropy terms and no spin–orbit coupling. They hold for this slab and coverage, and the slab's size wasn't varied for this case.", "The usual search tries only some starts, at nearby pairs of sites, so for a dissociation it can miss a much easier route, such as an attack from another side or by a farther atom."], "doubts": ["Some of these results are doubtful; see the notes after them."], "reacting_bonds": {"mechanism_searched": "One Cl–Cl bond parts. The halves were drawn towards open atoms of the surface, but are free to end anywhere, or to part further.", "site_and_mechanism": "with Cl drawn to Al and Cl to O", "bonds_to_break": ["Cl151–Cl152"], "pairs_that_the_search_drew_together": ["Al131–Cl151", "O147–Cl152"]}, "outcome": "One saddle was found on the path. The lowest product found is another form of Cl (on 1 Al) + Cl (on 1 O).", "values": [{"quantity": "barrier", "definition": "The energy of the saddle less that of the path's start.", "eV": {"r²SCAN+rVV10": 0.51, "HSE06-D3(BJ)": 0.66, "rev-vdW-DF2": 0.44, "RPBE": 0.73}, "agreement": "The slab's 3 methods with dispersion span 0.22 eV, or 43% of r²SCAN+rVV10's value.", "zero_point_term_to_add_eV": {"r²SCAN+rVV10": -0.02}}, {"quantity": "saddle's energy from the gas", "definition": "The energy of the saddle less that of the reactants apart. It's negative where the saddle lies below the gas's level.", "eV": {"r²SCAN+rVV10": -0.28, "HSE06-D3(BJ)": -0.03, "rev-vdW-DF2": -0.33, "RPBE": 0.55}, "agreement": "The slab's 3 methods with dispersion agree on the sign, and span 0.30 eV, or 107% of r²SCAN+rVV10's value. RPBE, without dispersion, has the opposite sign to r²SCAN+rVV10.", "zero_point_term_to_add_eV": {"r²SCAN+rVV10": 0.0}}, {"quantity": "reverse barrier", "definition": "The energy of the saddle less that of the path's end.", "eV": {"r²SCAN+rVV10": 0.3, "HSE06-D3(BJ)": 0.53, "rev-vdW-DF2": 0.14, "RPBE": 0.32}, "agreement": "The slab's 3 methods with dispersion span 0.39 eV, or 130% of r²SCAN+rVV10's value.", "zero_point_term_to_add_eV": {"r²SCAN+rVV10": -0.01}}, {"quantity": "adsorption energy", "definition": "The energy of the path's start less that of the reactants apart. It's negative where the gas binds, before it reacts. Only places near the reacting sites were searched.", "eV": {"r²SCAN+rVV10": -0.79, "HSE06-D3(BJ)": -0.69, "rev-vdW-DF2": -0.77, "RPBE": -0.18}, "agreement": "The slab's 3 methods with dispersion agree on the sign, and span 0.10 eV, or 13% of r²SCAN+rVV10's value. RPBE, without dispersion, has the same sign as r²SCAN+rVV10.", "zero_point_term_to_add_eV": {"r²SCAN+rVV10": 0.02}}, {"quantity": "reaction energy", "definition": "The energy of the path's end less that of the reactants apart. It's negative where the step releases energy. The product is the minimum in which this path ends, and may not be the lowest.", "eV": {"r²SCAN+rVV10": -0.58, "HSE06-D3(BJ)": -0.56, "rev-vdW-DF2": -0.47, "RPBE": 0.22}, "agreement": "The slab's 3 methods with dispersion agree on the sign, and span 0.11 eV, or 19% of r²SCAN+rVV10's value. RPBE, without dispersion, has the opposite sign to r²SCAN+rVV10.", "zero_point_term_to_add_eV": {"r²SCAN+rVV10": 0.01}}, {"quantity": "reaction energy to the lowest product found", "definition": "The energy of the same bond's splitting, to the lowest product of a separate search over sites and conformers, which a learned potential proposed and DFT relaxed. No path to that product was calculated. This case's series take this value. In it Cl151 is bonded to Al131; Cl152 is bonded to O141.", "eV": {"r²SCAN+rVV10": -0.88, "HSE06-D3(BJ)": -0.85, "rev-vdW-DF2": -0.76, "RPBE": -0.03}, "agreement": "The slab's 3 methods with dispersion agree on the sign, and span 0.12 eV, or 14% of r²SCAN+rVV10's value."}], "rate_constants": {"about": "log₁₀ of rates in s⁻¹ over one saddle at one site, by harmonic transition-state theory. Each takes its method's energies, and r²SCAN+rVV10's quantum vibrations of the atoms that the zero-point terms cover, with those under 50 cm⁻¹ raised to that. The spread is that of the methods with dispersion. It isn't the whole error, since tunnelling, other paths, anharmonic motion and the other atoms' entropy are left out. None is given where a barrier is too low for the theory, or from a molecule that the method binds by under 3kT. They haven't been checked against measurements, and aren't rates of growth or etching.", "tables": [{"of": "From the gas over the saddle. It's for a free site and an ideal gas at 1 Torr, and holds while adsorbed molecules mostly desorb again. None is given where they would mostly fill the site.", "rates": [{"celsius": 250, "log10_per_second": {"r²SCAN+rVV10": 4.3, "HSE06-D3(BJ)": 1.9, "rev-vdW-DF2": null, "RPBE": -3.7}}, {"celsius": 600, "log10_per_second": {"r²SCAN+rVV10": 3.5, "HSE06-D3(BJ)": 2.1, "rev-vdW-DF2": 3.8, "RPBE": -1.3}, "spread_in_decades": 1.7}]}, {"of": "From the path's start over the saddle. The molecule can desorb instead, so this doesn't rank gases by how readily they react.", "rates": [{"celsius": 25, "log10_per_second": {"r²SCAN+rVV10": 3.7, "HSE06-D3(BJ)": 1.2, "rev-vdW-DF2": 4.9, "RPBE": 0.0}, "spread_in_decades": 3.7}, {"celsius": 250, "log10_per_second": {"r²SCAN+rVV10": 7.3, "HSE06-D3(BJ)": 5.9, "rev-vdW-DF2": 8.0, "RPBE": 5.2}, "spread_in_decades": 2.1}, {"celsius": 600, "log10_per_second": {"r²SCAN+rVV10": 9.2, "HSE06-D3(BJ)": 8.4, "rev-vdW-DF2": 9.6, "RPBE": null}, "spread_in_decades": 1.2}]}, {"of": "Backwards from the path's end over the saddle.", "rates": [{"celsius": 25, "log10_per_second": {"r²SCAN+rVV10": 7.2, "HSE06-D3(BJ)": 3.4, "rev-vdW-DF2": 10.0, "RPBE": 6.9}, "spread_in_decades": 6.6}, {"celsius": 250, "log10_per_second": {"r²SCAN+rVV10": 9.4, "HSE06-D3(BJ)": 7.2, "rev-vdW-DF2": 11.0, "RPBE": 9.2}, "spread_in_decades": 3.8}, {"celsius": 600, "log10_per_second": {"r²SCAN+rVV10": 10.5, "HSE06-D3(BJ)": 9.2, "rev-vdW-DF2": 11.5, "RPBE": 10.4}, "spread_in_decades": 2.3}]}]}, "notes": ["In the potential, 4 of the 17 paths that were found reached the product with no saddle."], "states": {"about": "All of these are r²SCAN+rVV10's, unless a key names another method. An atom's number is its place in the cell, and a bonded neighbour is any atom within about 1.3 times the sum of the covalent radii, which at a saddle can be a mere contact. Energies count from the surface before the step, with any arriving gas far away. An imaginary wavenumber is from DFT's curvature along a direction that the optimiser's model gave, so its size is roughly a lower limit. A slab's gap and edges are those of the whole thin slab at its k-points, surface states and underside included, so they aren't the material's own. Where a molecule has no bound empty level, its LUMO is a state of its box. The dipole is the whole cell's, and is positive where its positive end is on top. Bader's charges are from VASP's smooth valence density, in basins that critic2 found, and in tests lay up to 0.23 e from those of our DFT code (about 6% of Si's, and 10% of H's). ", "in_order": [{"state": "the surface before the step", "is": "a minimum", "bonded_neighbours_Å": {"Al131": "O141 1.77, O146 1.83, O101 1.87, O121 1.89, O126 1.98"}, "bader_charges_e": {"Al131": 2.5, "O147": -1.65}, "gap_eV": {"r²SCAN+rVV10": 4.76, "HSE06-D3(BJ)": 5.74}, "band_edges_from_the_vacuum_eV": {"r²SCAN+rVV10": {"highest_filled": -6.57, "lowest_empty": -1.81}, "HSE06-D3(BJ)": {"highest_filled": -7.38, "lowest_empty": -1.64}}, "dipole_e_Å": -0.01}, {"state": "the arriving gas", "is": "a molecule of Cl₂", "lengths_Å": {"Cl151–Cl152": 1.99}, "bonded_neighbours_Å": {"Cl151": "Cl152 1.99", "Cl152": "Cl151 1.99"}, "bader_charges_e": {"Cl151": 0.0, "Cl152": 0.0}, "homo_lumo_gap_eV": {"r²SCAN+rVV10": 3.5, "HSE06-D3(BJ)": 4.8}}, {"state": "the path's start", "is": "a minimum", "energy_eV": -0.79, "lengths_Å": {"Cl151–Cl152": 2.06, "Al131–Cl151": 4.95, "O147–Cl152": 2.44}, "bonded_neighbours_Å": {"Al131": "O141 1.78, O146 1.83, O101 1.87, O121 1.88, O126 1.98", "Cl151": "Cl152 2.06", "Cl152": "Cl151 2.06, Al138 2.61"}, "bader_charges_e": {"Al131": 2.5, "O147": -1.53, "Cl151": -0.09, "Cl152": -0.06, "sum over the atoms from the gas": -0.15}, "gap_eV": {"r²SCAN+rVV10": 2.57, "HSE06-D3(BJ)": 3.85}, "dipole_e_Å": -0.09, "other_bonds_since_the_reactants": "Al138–Cl152 formed"}, {"state": "the saddle", "is": "a saddle", "energy_eV": -0.28, "lengths_Å": {"Cl151–Cl152": 2.31, "Al131–Cl151": 2.48, "O147–Cl152": 2.04}, "bonded_neighbours_Å": {"Al131": "O141 1.80, O146 1.83, O121 1.96, O126 2.01, O101 2.05, Cl151 2.48", "Cl151": "Cl152 2.31, Al131 2.48", "Cl152": "O147 2.04, Cl151 2.31"}, "bader_charges_e": {"Al131": 2.5, "O147": -1.32, "Cl151": -0.41, "Cl152": 0.01, "sum over the atoms from the gas": -0.4}, "gap_eV": {"r²SCAN+rVV10": 2.23, "HSE06-D3(BJ)": 3.41}, "dipole_e_Å": -0.24}, {"state": "the path's end", "is": "a minimum", "energy_eV": -0.58, "lengths_Å": {"Cl151–Cl152": 3.26, "Al131–Cl151": 2.17, "O147–Cl152": 1.7}, "bonded_neighbours_Å": {"Al131": "O141 1.82, O146 1.83, O121 2.05, O126 2.10, O101 2.29, Cl151 2.17", "Cl151": "Al131 2.17", "Cl152": "O147 1.70"}, "bader_charges_e": {"Al131": 2.49, "O147": -1.12, "Cl151": -0.82, "Cl152": 0.21, "sum over the atoms from the gas": -0.61}, "gap_eV": {"r²SCAN+rVV10": 2.52, "HSE06-D3(BJ)": 3.88}, "dipole_e_Å": -0.42, "other_bonds_since_the_reactants": "O101–Al131 parted"}]}, "structures": {"about": "Positions in Å of the reacting groups and the atoms that hold them, with the vacuum along +z. The minima and saddles are r²SCAN+rVV10's. The slab is periodic in its plane, so two bonded atoms may be printed a cell apart."}, "notes_on_the_results": {"doubts": ["Another proposed path, which might be lower, came to nothing in DFT. It reacted in another way first."]}, "run_times": ["search for the step's paths with the learned potential PET-MAD and D3(BJ) (152 atoms): 2,617 s on 16 vCPUs (AMD EPYC).", "starts for a second search with the learned potential PET-MAD and D3(BJ) (152 atoms): 278 s on 8 vCPUs (Intel Xeon).", "searches for saddles and their ends with a learned potential, and not DFT (152 atoms): 84 s on one shared H100.", "single points on a second search's paths with the learned potential PET-MAD and D3(BJ) (152 atoms): 157 s on 4 vCPUs (AMD EPYC).", "r²SCAN+rVV10 relaxation in VASP, with the learned potential PET-MAD choosing the steps, 7 runs (150 to 152 atoms): 277 to 4,394 s each on 32 vCPUs (AMD EPYC, Intel Xeon).", "r²SCAN+rVV10 single point in VASP, after a rough start in RPBE, 10 runs (150 to 152 atoms): 212 to 7,308 s each on 32 vCPUs (AMD EPYC, Intel Xeon).", "r²SCAN+rVV10 relaxation of a molecule in VASP, with the learned potential PET-MAD choosing the steps (2 atoms): 92 s on 8 vCPUs (AMD EPYC).", "r²SCAN+rVV10 single point of a molecule in VASP, after a rough start in RPBE (2 atoms): 130 s on 8 vCPUs (AMD EPYC).", "r²SCAN+rVV10 search for saddles and their ends in VASP, with the learned potential PET-MAD choosing the steps (152 atoms): 28,999 s on 32 vCPUs (AMD EPYC).", "rev-vdW-DF2 single point in VASP, after a rough start in RPBE, 5 runs (150 to 152 atoms): 195 to 481 s each on 16 vCPUs (AMD EPYC, Intel Xeon).", "RPBE single point in VASP, after a rough start in RPBE, 5 runs (150 to 152 atoms): 135 to 487 s each on 16 vCPUs (AMD EPYC, Intel Xeon).", "HSE06-D3(BJ) single point in VASP, after a rough start in RPBE, 5 runs (150 to 152 atoms): 417 to 1,507 s each on 32 vCPUs (AMD EPYC, Intel Xeon).", "rev-vdW-DF2 single point of a molecule in VASP, after a rough start in RPBE (2 atoms): 137 s on 8 vCPUs (AMD EPYC).", "RPBE single point of a molecule in VASP, after a rough start in RPBE (2 atoms): 50 s on 8 vCPUs (AMD EPYC).", "HSE06-D3(BJ) single point of a molecule in VASP, after a rough start in RPBE (2 atoms): 31 s on 8 vCPUs (AMD EPYC).", "r²SCAN+rVV10 force constants by finite differences in VASP, 4 runs (150 to 152 atoms): 4,494 to 7,507 s each on 32 vCPUs (AMD EPYC).", "r²SCAN+rVV10 force constants by finite differences in VASP (2 atoms): 271 s on 8 vCPUs (AMD EPYC)."]}